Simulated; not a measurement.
{"formula": "LiNbO2", "space_group": "R3m", "property": "point defect", "of": {"defect": "O vacancy", "site": ["O", "3a", 0, 0, 0.5889]}, "method": {"name": "HSE06 supercell at one k-point, with the atoms held where r²SCAN left them after a search in PBEsol, and corrected for its size", "program": "VASP 6.6.1, with our DFT code for the band gap and the permittivities, and pydefect 0.10.1 for the correction", "known_error": "Seven anion vacancies' levels were 0.5 eV from measured ones on average."}, "notes": ["Charges from +2 to −2 were calculated, in a supercell of 80 atoms whose images lie 9.9 Å apart. There, at one mean-value k-point, away from Γ, VASP relaxed twelve defect structures with PBEsol, and then, with r²SCAN, the best at each charge that the defect held. A relaxation stops, often at its first step in the second functional, once it is predicted to gain under 4 meV more in the first or 8 meV in the second, and that gain is counted. One that runs out of steps may have up to 50 meV left. The size correction (after Kumagai and Oba) uses a static permittivity of 8.3 to 18.1 by axis. Of two sites it is on the one that is lowest at a charge of 0, by 0.07 eV in PBEsol. Its other charges were started only there, and on another site its levels may differ.", "In such a compound of Nb, HSE06's gap may be too wide as well as too narrow, and the levels' depths err with it.", "The remaining notes are on the crystal's structure and ground state.", "The gap in r²SCAN is typically 20 to 30% too narrow, by our tests."], "caution": "Some of these results are doubtful; see the notes after them.", "values": {"host_band_gap_eV": 2.45, "stable_charges": [0, -1, -2], "transition_levels": [{"charges": "0/-1", "above_valence_band_eV": 1.77, "below_conduction_band_eV": 0.68}, {"charges": "-1/-2", "above_valence_band_eV": 2.31, "below_conduction_band_eV": 0.14}]}, "structure": {"cell": {"a": 2.896, "c": 15.904}, "sites": [["Li", "3a", 0, 0, 0], ["Nb", "3a", 0, 0, 0.1717], ["O", "3a", 0, 0, 0.4216], ["O", "3a", 0, 0, 0.5889]], "relaxed_in": "r²SCAN", "starting_structure": "a calculated one from the Alexandria database"}, "ground_state": {"method": "r²SCAN", "program": "our DFT code", "energy_above_hull_meV_per_atom": 26, "magnetic_order": "none"}, "notes_on_the_results": {"notes": ["VASP then ran HSE06 on three of the defect's structures and on the perfect cell, with the atoms held. Those are the states that were stable in r²SCAN or might become so, and the hybrid hasn't tested any other charge. The valence-band top is the perfect cell's highest level, moved by r²SCAN's step from its k-point to the true top, and the gap of 2.4 eV is HSE06's by our DFT code.", "As the Fermi level rises through the gap, the defect's charge goes from 0 to −1, then −2. (0/−1) lies 1.77 eV above the valence-band top and 0.68 eV below the conduction-band bottom. (−1/−2) lies 2.31 eV above the valence-band top and 0.14 eV below the conduction-band bottom. No positive state was found to be stable in the gap.", "Counting from the valence-band top, the study from r²SCAN's energies, in the same gap, has (0/−1) at 1.65 eV; (−1/−2) at 2.12 eV.", "At a charge of 0, its 3 nearest Li (at first 2.08 Å away) move about 0.1 Å outwards, and its 3 nearest Nb (at first 2.14 Å away) move by under 0.05 Å on average. At a charge of −1, with one unpaired electron and 70% of the atoms' spin on two Nb, its 3 nearest Li (at first 2.08 Å away) move about 0.1 Å outwards, and its 3 nearest Nb (at first 2.14 Å away) move by under 0.05 Å on average. At a charge of −2, its 3 nearest Li (at first 2.08 Å away) move about 0.05 Å outwards, and its 3 nearest Nb (at first 2.14 Å away) move about 0.05 Å inwards.", "That near the conduction-band bottom, and at so high a charge, (−1/−2) may not lie in the gap at all, given the error of the correction for the cell's size.", "In r²SCAN another spin lay about as low at a charge of −2. The hybrid wasn't run with that spin, so such a charge may be more stable than it seems here.", "The remaining notes are on the crystal's structure and ground state.", "The crystal lies 26 meV per atom above another structure of this formula, a measured one (COD 1008671) in space group P6_3/mmc."]}, "run_times": {"this_property": ["Our DFT code, r²SCAN single point (4 atoms, 256 k-points): 6 s on 4 vCPUs (AMD EPYC).", "Our DFT code, HSE06 single point with band energies (4 atoms, 256 k-points, bands at 2 k-points): 16 s on 16 vCPUs (AMD EPYC).", "Our DFT code, r²SCAN single point with band energies (4 atoms, 500 k-points, bands at 4 k-points): 5 s on 4 vCPUs (AMD EPYC).", "Our DFT code, r²SCAN DFPT Γ-point phonons, permittivity and Born charges with their ground state (4 atoms, 400 k-points, further k-points of its own for the field's response): 21 s on 4 vCPUs (AMD EPYC).", "pydefect, finite-size charge corrections, 14 runs: 2 to 3 s each on 4 vCPUs (AMD EPYC), summing to 31 s.", "Its runs, timed or not, include those on the perfect crystal, and the semilocal search for the defect's structures."]}}